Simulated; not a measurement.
{"formula": "Rb3Sb2Br9", "space_group": "P-3m1", "property": "relaxed structure and ground state", "method": {"name": "BLYP", "program": "dft", "in_general": "The crystal is relaxed with density functional theory in a plane-wave PAW code, using BLYP, a GGA functional, with spin. DFT starts from a learned potential's guess (PET-MAD or PET-OMat) where that lies near the starting structure, and from the starting structure too where the guess goes far. A few collinear magnetic orders are tried wherever a moment survives, and the relaxation keeps the starting symmetry unless such an order lowers it. All this is at 0 K, for perfectly ordered crystals, without zero-point energy, spin–orbit coupling, a Hubbard U or long-range dispersion forces."}, "structure": {"cell": {"a": 8.283, "c": 10.131}, "sites": [["Rb", "1a", 0, 0, 0], ["Rb", "2d", "1/3", "2/3", 0.3162], ["Sb", "2d", "1/3", "2/3", 0.8123], ["Br", "3e", 0.5, 0, 0], ["Br", "6i", 0.174, 0.826, 0.6671]], "relaxed_in": "BLYP", "starting_structure": "a calculated one from the Materials Project", "before_relaxation": {"space_group": "P-3m1", "cell": {"a": 7.853, "c": 9.705}, "sites": [["Rb", "1a", 0, 0, 0], ["Rb", "2d", "1/3", "2/3", 0.3326], ["Sb", "2d", "1/3", "2/3", 0.8093], ["Br", "3e", 0.5, 0, 0], ["Br", "6i", 0.1687, 0.8313, 0.6597]]}}, "values": {"volume_Å3_per_atom": 42.99, "density_g_per_cm3": 3.36, "formation_energy_eV_per_atom": -1.179, "band_gap_eV": 2.14, "least_direct_gap_eV": 2.14, "magnetic_order": "none"}, "notes_on_the_results": {"notes": ["Relaxed Rb₃Sb₂Br₉: space group P-3m1, 14 atoms in the primitive cell, 42.99 Å³ per atom, 3.36 g/cm³", "Neighbours: Rb1 has 12 Br (6 at 4.14 and 6 at 4.20 Å) [RbBr₁₂ cuboctahedron]. Rb2 has 12 Br (3 at 4.00, 6 at 4.15 and 3 at 4.23 Å) [RbBr₁₂ cuboctahedron]. Sb has 6 Br (3 at 2.72 and 3 at 3.06 Å). Br1 has 2 Sb at 3.06 Å (180° apart) and 4 Rb (2 at 4.00 and 2 at 4.14 Å). Br2 has 1 Sb at 2.72 Å and 4 Rb (2 at 4.15, 1 at 4.20 and 1 at 4.23 Å).", "Formation energy: −1.179 eV per atom, from bcc Rb (space group Im-3m), rhombohedral Sb (space group R-3m) and solid Br₂ (space group Cmce).", "Magnetism: no moments survive from a start with parallel spins.", "Band gap (BLYP): 2.14 eV, direct, at Γ."]}, "run_times": {"this_calculation": ["BLYP single point (14 atoms, 18 k-points, spin-polarised): 16 s on 4 vCPUs (Intel Xeon).", "BLYP relaxation (14 atoms, 18 k-points, 11 steps): 43 s on 4 vCPUs (Intel Xeon).", "BLYP relaxation (14 atoms, 100 k-points, 2 steps): 6 s on 16 vCPUs (AMD EPYC).", "BLYP single point with band energies, 2 runs (14 atoms, 18 k-points): 12 s (bands at 8 k-points) and 22 s (bands at 35 k-points) on 4 vCPUs (Intel Xeon).", "Together these used 7.8 vCPU-minutes."]}}